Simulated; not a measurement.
{"formula": "YNiSb", "space_group": "P6_3mc", "property": "Mössbauer parameters", "of": {"nucleus": "121Sb"}, "method": {"name": "r²SCAN", "program": "dft", "known_error": "In our tests its isomer shifts missed 16 measured ones by 0.5 mm/s on average, and its quadrupole couplings missed 83 measured ones of various elements, three of them Sb's, by 10% in the median."}, "notes": ["The parameters are for atoms at rest. Velocities are for the γ ray of 37.13 keV. The coupling is eQVzz, for the ground level's tabulated quadrupole moment Q of −543 mb (Stone, IAEA, INDC(NDS)-0833, 2021).", "The isomer shift is against InSb, from the density at the nucleus by a straight line that is fitted to the measured shifts of 16 sites. In our tests that line put InSb itself at +0.47 mm/s, and not at zero. How well it ranks similar crystals hasn't been tested.", "Spin–orbit coupling is left out, which can move the gradients at and beside Sb. In our tests it moved some heavy elements' by next to nothing, and Bi's in Bi₂Se₃ by over half."], "structure": {"cell": {"a": 4.39, "c": 7.351}, "sites": [["Y", "2a", 0, 0, 0], ["Ni", "2b", "1/3", "2/3", 0.1624], ["Sb", "2b", "1/3", "2/3", 0.762]], "relaxed_in": "r²SCAN", "starting_structure": "a calculated one from the Open Quantum Materials Database"}, "values": {"sites": {"Sb": {"isomer_shift_mm_per_s": 2.3, "quadrupole_coupling_mm_per_s": -3.64, "Vzz_1e21_V_per_m2": 8.3, "asymmetry": 0, "Vzz_axis": "along c (towards a neighbouring Ni)"}}}, "ground_state": {"method": "r²SCAN", "program": "dft", "energy_above_hull_meV_per_atom": 72, "magnetic_order": "none"}, "notes_on_the_results": {"notes": ["By Löwdin's projections, Sb's valence shell holds 1.48 s and 3.88 p electrons, of which the p orbital along the axis of Vzz holds 1.25 electrons, and the two across it 1.31 each on average. These counts move charge from anions to cations, so they compare only between sites with like neighbours, and to about 0.03 electron. In our tests an imbalance of under 0.2 electron followed the gradient poorly. In a few test crystals an s electron was worth about −19 mm/s of shift, and a p electron +1.", "The remaining notes are on the crystal's structure and ground state.", "The crystal lies 72 meV per atom above another structure of this formula, a measured one (COD 1523479) in space group F-43m."]}, "run_times": {"this_property": ["r²SCAN single point with electric field gradients (6 atoms, 3,971 k-points): 17 s on 16 vCPUs (Intel Xeon).", "r²SCAN single point with electric field gradients (6 atoms, 2,025 k-points): 40 s on 4 vCPUs (Intel Xeon).", "r²SCAN single point (6 atoms, 847 k-points): 39 s on 4 vCPUs (Intel Xeon).", "Together these used 9.8 vCPU-minutes."]}}